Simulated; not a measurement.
{"formula": "CdGeP2", "space_group": "I-42d", "property": "the electronic and static permittivities, Born charges and optical vibrations at Γ", "method": {"name": "the dielectric response, starting from the crystal as relaxed in HSE06", "program": "our DFT code", "run_in": "HSE06", "as_run": ["Our DFT code calculated the response to a field and the vibrations at Γ by perturbation theory in HSE06, for the relaxed crystal. The force constants come from a coarser k-mesh than usual, and are corrected by the change that r²SCAN shows between the two."], "by_quantity": ["birefringence: HSE06, of the electrons alone, at long wavelengths; in size", "refractive index: HSE06, of the electrons alone, at long wavelengths"], "in_general": "Perturbation theory gives the electronic permittivity and, except in most magnets, the Born charges. Where it can't take the ground state's functional, another stands in. Harmonic vibrations give the ions' part. Against measurements, r²SCAN's electronic permittivity was typically 5% off (HSE06's 2%), at worst 31% high or 66% low, and the top frequency 3%. Across 120 crystals, r²SCAN's static permittivity was typically 4% off below 20, and 21% above. Our DFT code gives the electrons' response and force constants. A repeat uses VASP. Our own scripts take slopes where runs give only forces or Berry phases, impose symmetry and sum rules, find the modes, and apply Gonze and Lee's formulas."}, "notes": ["Our DFT code calculated the response to a field and the vibrations at Γ by perturbation theory in HSE06, for the relaxed crystal. The force constants come from a coarser k-mesh than usual, and are corrected by the change that r²SCAN shows between the two."], "structure": {"cell": {"a": 5.761, "c": 10.843}, "sites": [["Cd", "4a", 0, 0, 0], ["Ge", "4b", 0, 0, 0.5], ["P", "8d", 0.2841, 0.25, 0.125]], "relaxed_in": "HSE06", "starting_structure": "a measured one from the Crystallography Open Database"}, "values": {"electronic_permittivity": 9.85, "static_permittivity": 12.2, "refractive_index": 3.139, "birefringence": 0.016, "lowest_optical_vibration_at_Γ_in_cm⁻¹": 67, "highest_vibration_at_Γ_without_the_longitudinal_shift_in_cm⁻¹": 393, "highest_vibration_at_Γ_with_the_longitudinal_shift_in_cm⁻¹": 404}, "notes_on_the_results": {"notes": ["Electronic permittivity ε∞, with the ions held: 9.82 in the plane of a and b and 9.92 along c, with a mean of 9.85. Well below the gap and above the vibrations, the mean gives a refractive index of 3.139, and the birefringence is 0.016, with the higher index for a field along c.", "Born charges in e, as means over directions: Cd +2.02 (principal values +1.72, +2.18 and +2.18), Ge +2.27, P −2.15.", "Static permittivity, with the ions free and the cell held: 12.2 in the plane of a and b and 12.1 along c, with a mean of 12.2. Of the 2.31 that the ions add to the mean, 0.63 comes from the vibration at 352 cm⁻¹ (kinetic energy 69% P and 29% Ge), 0.54 from that at 290 cm⁻¹ (83% P) and 0.31 from that at 284 cm⁻¹ (86% P and 13% Cd). The lowest vibration that adds 0.1 or more is at 122 cm⁻¹ (51% Ge, 33% Cd and 16% P), and adds 0.18. The polar vibrations' mean frequency, weighted by what each adds and taken over inverse squares, is 253 cm⁻¹. That leaves out those under 122 cm⁻¹, which together add only 0.03.", "Optical vibrations at Γ, without the longitudinal shift, in cm⁻¹: 67* (×2), 87, 91*, 122* (×2), 182* (×2), 225, 284* (×2), 290*, 298, 317, 352* (×2), 356, 370, 381* (×2), 393*. Those marked * are infrared-active. The lowest one's kinetic energy is 80% Cd and 14% P, and the highest one's 80% P and 19% Ge. With the field that a long polar wave brings, the highest frequency in any direction is 404 cm⁻¹."]}, "run_times": {"this_calculation": ["Our DFT code, HSE06 DFPT Γ-point phonons with their ground state (8 atoms, 32 k-points): 7.4 min on 16 vCPUs (Intel Xeon).", "Our DFT code, r²SCAN DFPT Γ-point phonons with their ground state (8 atoms, 32 k-points): 2.7 min on 4 vCPUs (Intel Xeon).", "Our DFT code, r²SCAN DFPT Γ-point phonons with their ground state (8 atoms, 147 k-points): 67 s on 16 vCPUs (AMD EPYC).", "Our DFT code, HSE06 single point (8 atoms, 75 k-points): 21 s on 16 vCPUs (AMD EPYC).", "Our DFT code, HSE06 DFPT permittivity and Born charges with their ground state (8 atoms, 75 k-points, 1,600-point non-uniform k-mesh for the field's response in a reduced basis, 2×2×2 k-mesh for the exact exchange in that response): 20 min on 32 vCPUs (AMD EPYC).", "Together these used 13 vCPU-hours."]}}